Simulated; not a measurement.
{"formula": "Sc3Co2Al", "space_group": "P4/mmm", "property": "Bader charges", "method": {"name": "r²SCAN, with Bader's analysis of the density", "program": "our DFT code", "known_error": "In our tests on over 100 crystals, our DFT code's and VASP's mean charges of an element differed by 0.01 e in the median, and by about 0.3 e at most, in perchlorates, where our DFT code's match a calculation with all the electrons."}, "notes": ["Sites are numbered by element in the order of the structure's list, and are given only where an element's atoms differ by 0.05 e or more.", "A Bader charge is not an oxidation state: in a salt it's usually smaller, and in an alloy it also counts how the atoms share the space.", "Our own script averages the atoms' charges, and gives any maximum of the density on a bond between two like atoms of a non-metal or metalloid to those atoms.", "Electrons between the atoms, as in an electride, count as an atom's unless the density has a maximum there.", "The remaining notes are on the crystal's structure and ground state.", "r²SCAN can give a metal moments that are too large, or that the real one lacks, and can choose the wrong order."], "structure": {"cell": {"a": 3.215, "c": 9.835}, "sites": [["Sc", "1a", 0, 0, 0], ["Sc", "2g", 0, 0, 0.3105], ["Co", "2h", 0.5, 0.5, 0.1642], ["Al", "1d", 0.5, 0.5, 0.5]], "relaxed_in": "r²SCAN", "starting_structure": "a calculated one from the Alexandria database"}, "values": {"mean_charges_e": {"Sc": 1.41, "Co": -1.54, "Al": -1.14}, "charges_of_unlike_sites_e": {"Sc1": 1.45, "Sc2": 1.38}, "mean_basin_volumes_Å3": {"Sc": 11.3, "Co": 21.5, "Al": 24.7}}, "ground_state": {"method": "r²SCAN", "program": "our DFT code", "energy_above_hull_meV_per_atom": 0, "magnetic_order": "antiferromagnetic"}, "run_times": {"this_property": ["Our DFT code, r²SCAN single point with Bader charges (12 atoms, 484 k-points, spin-polarised): 18 s on 16 vCPUs (AMD EPYC)."]}}